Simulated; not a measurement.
{"series": "Guests in TiN, on the Ti site", "what_changes": "the guest", "about": "These values are gathered from the members' own records, and the series may have further members that aren't given here. A pair of members is compared in the methods that have both. The methods disagree on it if two put it in opposite orders, each by more than any stated margin, and it's otherwise too close to tell if one is within that margin. Signs are counted likewise. A percentage is null where the mean size is within the margin. Agreement between methods doesn't show that they're right.", "quantities": [{"quantity": "the solution energy from the guest's element, with the replaced atom going to its own pure element, in eV", "methods_and_checks": ["Calculated in the DFT code at 0 K, at r²SCAN's structures, which began from a learned potential's search. The other methods are single points. These solution energies haven't been checked against measurements."]}, {"quantity": "the migration barrier of the guest and a vacancy as a pair, along the easiest direction, in eV"}, {"quantity": "the activation energy at a fixed concentration of vacancies, in eV", "methods_and_checks": ["Calculated in the DFT code at 0 K, at r²SCAN's structures, which began from a learned potential's search. The other methods are single points. In compounds, activation energies were on average 51% off the measured ones, and 9 of 10 were too high. That misses our mark for the values."], "agreement": {"margin": 0.05, "PBEsol against r²SCAN": {"on_each_pair's_order": {"agree": 263, "disagree": 2, "too_close_to_tell": 35}, "mean_difference": 0.0764, "mean_absolute_difference_as_percent_of_the_mean_size": 3.8}, "RPBE against r²SCAN": {"on_each_pair's_order": {"agree": 272, "disagree": 2, "too_close_to_tell": 26}, "mean_difference": -0.355, "mean_absolute_difference_as_percent_of_the_mean_size": 10.3}, "optB86b-vdW against r²SCAN": {"on_each_pair's_order": {"agree": 268, "disagree": 2, "too_close_to_tell": 30}, "mean_difference": -0.028, "mean_absolute_difference_as_percent_of_the_mean_size": 1.8}}}, {"quantity": "the binding energy of the lowest pair of the guest and a vacancy, positive where they attract, in eV"}]}